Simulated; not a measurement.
{"material": "amorphous SiO₂/largely crystalline HfO₂ with an oxide layer of 50% Pm and 50% Zr, at 3.6×10¹⁴ cations/cm²", "family": "thinner and thicker dipole layers between amorphous silica and largely crystalline hafnia", "design": {"dopant": "Pm", "codopant": "Zr", "share": 50, "cations": 4}, "added_cations_1e14_per_cm2": {"Pm": 1.81, "Zr": 1.81}, "method": "Learned potentials made this structure. NEP89 quenched the two films, and PET-MAD relaxed them, and then, with every mass set to 25 u, melted the middle of the stack at 5000 K, held it at 3200 K for 4.5 ps, cooled it to 1400 K in 9 ps and then to 100 K, and relaxed it. r²SCAN in our DFT code at 500 eV (PAW, Γ point, dipole correction) then relaxed it for up to 12 steps, towards 0.12 eV/Å. Atoms tagged 0 stayed where the potentials put them, and those tagged 2 moved as one body. The undoped stacks' and crystalline oxides' values were calculated beforehand in our DFT code, with the same PAW files. A threshold shift is the vacuum step of a blank, which is the same stack with a layer of HfO₂, less this stack's. The learned potential is poor for open 4f shells, so it melted La in place of Pm, and only the DFT relaxation tells the two apart. There Pm is trivalent, with its 4f electrons held in the core, so their levels are left out of the gap. The blank's layer has as many cations as this one. What HSE06 adds to the blank is taken from a blank with eight. No cell was tested for whether bonds still join the silica to the hafnia.", "check_against_measurements": "At this dose the method failed its check. With La, Al and Y, mean shifts from the blank were 0.165 V off, where predicting no shift gives 0.166, though the three came out in the measured order. From the stack with no layer, which wasn't the check's zero, they were 0.05 V off. The measured values were interpolated or scaled from other doses, and the other elements and quantities are unchecked at this one. No measured shift was compared for Pm. No measured shift was compared for Zr.", "limits": "There is no silicon channel, gate metal or fixed charge, and the layer was put at the interface by hand. The potentials have no explicit long-range electrostatics. PET-MAD's energies favour large dipoles more than r²SCAN's do, so it probably exaggerates differences between layers. The slab's free faces can set its gap. The melt's height is fixed by an assumed volume for each oxide, which the added thickness mostly repeats.", "note": "This is one small glass. Its step scatters from glass to glass by 0.6 to 1.2 V, depending on the layer, so only the mean of many is a prediction. A state's shares are as our DFT code divides it among the atoms, and another division would give other shares.", "caution": "Some of these results are doubtful; see the notes after them.", "zero_of_the_shifts": "The blank only adds HfO₂ to HfO₂, which should shift nothing, yet its vacuum step lies 0.21 ± 0.05 V from that of the stack with no layer, for an unknown cause. So the zero of these shifts is unsure by about that much, and those from the blank were mostly more negative than the measured ones.", "threshold_shift_of_all_cells_V": {"mean": -0.258, "standard_error": 0.069, "cells": 127, "mean_from_the_stack_with_no_layer": -0.045}, "r2SCAN": {"vacuum_step_hafnia_less_silica_eV": -0.758, "slab_gap_eV": 4.171, "highest_filled_state_shares": {"O": 0.92, "Si": 0.08, "Hf": 0.0, "Zr": 0.0, "Pm": 0.0}, "lowest_empty_state_shares": {"O": 0.4, "Si": 0.0, "Hf": 0.59, "Zr": 0.01, "Pm": 0.0}, "threshold_shift_V": -1.234, "largest_force_left_eV_per_angstrom": 0.047, "dopants": {"Pm": {"effective_coordination_number": 5.28, "oxygen_bond_angstrom": 2.359, "share_of_its_oxygens_on_Si": 0.45, "share_of_its_oxygens_on_Hf": 0.64}, "Zr": {"effective_coordination_number": 5.19, "oxygen_bond_angstrom": 2.074, "share_of_its_oxygens_on_Si": 0.36, "share_of_its_oxygens_on_Hf": 0.73}}, "Si_O_Si_bridges": 42, "oxygens_on_one_Si": 11, "O_O_bonds": 0}, "structure_from_the_learned_potentials": {"cell_angstrom": [10.5, 10.5, 28.0], "elements": "O O O Si O Si O Si O O O Si Si O Si O Si O O Si O O O Si Si O O O Si Si O Si O Si O Si O Si O Si O O Si O Si O O O O Si O O O O O O O O O O Si O Si O Si O O O O O Si O Hf Hf O Hf O O O O O O Hf O Hf Hf O Hf O Hf O O O O O Hf Hf Hf O O Hf O Hf O O O O Hf Hf O O O Hf O O O Hf O O Hf O O O Hf O O O O O O Hf O Hf O O O Hf O O Hf O O Hf O O O O O O O Zr Pm O Pm Zr", "tags": "11101001101000111110100100000011100101010110010010110101001111001000111022211212212212111122111211121212112121212212112221222121211121221212122111111111111", "positions_angstrom": [[3.106, 5.651, 10.088], [3.049, 1.121, 11.611], [2.261, 9.7, 10.02], [3.048, 6.274, 8.564], [5.721, 5.226, 10.834], [3.704, 4.766, 6.098], [3.866, 1.414, 7.609], [3.493, 10.23, 10.942], [0.996, 8.279, 15.071], [5.513, 8.206, 5.484], [7.685, 6.028, 12.273], [8.765, 9.824, 6.417], [5.03, 0.634, 8.426], [2.208, 0.648, 5.66], [1.208, 9.76, 14.404], [4.643, 0.161, 9.875], [5.66, 7.832, 8.879], [5.177, 0.613, 14.999], [8.395, 1.605, 9.938], [8.962, 6.721, 6.608], [3.762, 5.972, 12.647], [8.94, 5.704, 7.887], [10.147, 10.12, 5.572], [4.136, 5.187, 11.309], [7.987, 1.631, 8.403], [7.657, 6.452, 5.637], [0.04, 3.918, 9.045], [5.44, 9.821, 7.534], [5.764, 9.775, 5.927], [8.961, 4.293, 8.684], [6.496, 8.426, 13.302], [7.784, 7.504, 13.042], [0.8, 1.409, 9.389], [3.611, 1.467, 6.009], [2.461, 5.691, 5.496], [8.514, 5.746, 15.505], [8.666, 0.412, 7.606], [8.523, 2.057, 11.46], [1.766, 6.825, 7.742], [0.925, 10.268, 9.307], [6.324, 6.992, 7.681], [8.119, 4.609, 10.002], [2.878, 2.652, 11.986], [6.371, 1.542, 8.476], [6.106, 6.777, 6.076], [8.912, 8.426, 12.286], [8.414, 3.063, 7.754], [5.112, 5.533, 5.673], [0.559, 9.844, 12.865], [1.471, 6.856, 6.133], [6.453, 8.393, 10.04], [10.204, 9.764, 10.318], [4.819, 0.511, 5.332], [4.142, 3.578, 11.684], [8.879, 8.308, 7.013], [7.473, 3.222, 11.972], [3.632, 4.993, 7.719], [3.628, 3.132, 5.686], [4.025, 9.275, 12.098], [10.01, 2.762, 11.485], [9.736, 9.763, 11.915], [4.654, 7.74, 15.203], [1.202, 9.896, 6.079], [1.726, 8.403, 5.599], [7.21, 4.799, 11.327], [1.096, 9.805, 7.683], [4.09, 7.516, 8.762], [7.354, 10.024, 5.6], [1.89, 6.092, 17.018], [1.806, 3.321, 10.968], [0.532, 2.822, 10.158], [10.402, 6.494, 5.866], [4.109, 9.418, 22.234], [9.365, 9.413, 22.246], [5.255, 0.665, 22.668], [3.152, 9.428, 18.609], [4.667, 5.871, 17.02], [0.329, 2.413, 20.849], [7.03, 9.36, 16.991], [5.581, 5.917, 20.849], [5.251, 4.168, 22.663], [4.26, 7.661, 18.714], [4.105, 5.915, 22.233], [8.111, 2.413, 20.663], [3.599, 1.899, 15.187], [1.446, 0.665, 21.131], [9.463, 4.302, 18.62], [0.581, 7.86, 17.136], [7.088, 2.392, 17.014], [8.298, 5.977, 18.546], [0.332, 9.415, 20.851], [8.107, 5.917, 20.662], [1.696, 0.756, 19.017], [9.517, 7.602, 18.665], [1.731, 4.097, 18.856], [1.441, 7.664, 21.127], [5.643, 4.017, 17.144], [3.153, 2.29, 18.565], [6.931, 7.567, 18.888], [2.815, 0.67, 22.607], [0.474, 0.639, 17.262], [0.008, 7.66, 22.661], [3.195, 5.917, 18.56], [5.251, 7.666, 22.665], [4.61, 2.194, 17.061], [1.166, 4.236, 15.306], [8.069, 0.666, 22.625], [5.568, 7.775, 17.117], [4.106, 2.415, 22.236], [4.312, 0.642, 18.913], [2.854, 5.912, 20.644], [1.807, 9.51, 17.169], [1.442, 4.163, 21.129], [2.86, 9.426, 20.646], [2.782, 10.268, 14.427], [5.586, 9.418, 20.854], [8.431, 2.493, 18.488], [7.252, 5.731, 16.642], [2.812, 4.166, 22.602], [9.363, 2.411, 22.246], [0.326, 5.912, 20.846], [9.792, 9.44, 17.017], [8.066, 7.666, 22.619], [6.697, 4.166, 21.145], [0.008, 4.162, 22.664], [9.734, 6.079, 16.63], [2.859, 2.413, 20.645], [8.791, 0.652, 12.274], [2.812, 7.667, 22.597], [6.997, 0.621, 19.002], [8.398, 9.387, 18.503], [8.326, 7.016, 14.533], [9.36, 5.911, 22.245], [4.535, 9.503, 17.091], [8.065, 4.164, 22.619], [8.115, 9.423, 20.663], [5.826, 0.572, 17.356], [0.012, 0.662, 22.666], [1.725, 7.687, 18.99], [6.701, 0.666, 21.148], [10.041, 2.516, 16.91], [5.585, 2.415, 20.855], [6.696, 7.666, 21.146], [4.238, 4.077, 18.648], [6.925, 4.235, 18.924], [9.462, 0.731, 18.687], [2.192, 1.946, 16.726], [8.794, 4.33, 14.853], [2.47, 2.641, 13.565], [4.497, 3.784, 15.268], [0.532, 4.362, 17.191], [10.384, 2.735, 14.301], [0.403, 0.517, 15.149], [3.234, 5.726, 14.817], [4.783, 9.31, 13.968]]}, "structure_after_r2SCAN": {"cell_angstrom": [10.5, 10.5, 28.0], "elements": "O O O Si O Si O Si O O O Si Si O Si O Si O O Si O O O Si Si O O O Si Si O Si O Si O Si O Si O Si O O Si O Si O O O O Si O O O O O O O O O O Si O Si O Si O O O O O Si O Hf Hf O Hf O O O O O O Hf O Hf Hf O Hf O Hf O O O O O Hf Hf Hf O O Hf O Hf O O O O Hf Hf O O O Hf O O O Hf O O Hf O O O Hf O O O O O O Hf O Hf O O O Hf O O Hf O O Hf O O O O O O O Zr Pm O Pm Zr", "tags": "11101001101000111110100100000011100101010110010010110101001111001000111022211212212212111122111211121212112121212212112221222121211121221212122111111111111", "positions_angstrom": [[3.075, 5.627, 10.059], [3.021, 1.072, 11.541], [2.211, 9.666, 9.97], [3.048, 6.274, 8.564], [5.704, 5.17, 10.71], [3.704, 4.766, 6.098], [3.866, 1.414, 7.609], [3.449, 10.177, 10.872], [0.977, 8.283, 14.797], [5.513, 8.206, 5.484], [7.61, 6.032, 12.171], [8.765, 9.824, 6.417], [5.03, 0.634, 8.426], [2.208, 0.648, 5.66], [1.209, 9.77, 14.162], [4.63, 0.131, 9.855], [5.664, 7.811, 8.894], [5.196, 0.622, 14.74], [8.429, 1.623, 9.92], [8.962, 6.721, 6.608], [3.788, 5.908, 12.556], [8.94, 5.704, 7.887], [10.147, 10.12, 5.572], [4.138, 5.125, 11.228], [7.987, 1.631, 8.403], [7.657, 6.452, 5.637], [0.04, 3.918, 9.045], [5.44, 9.821, 7.534], [5.764, 9.775, 5.927], [8.961, 4.293, 8.684], [6.492, 8.452, 13.178], [7.761, 7.517, 12.892], [0.778, 1.399, 9.361], [3.611, 1.467, 6.009], [2.461, 5.691, 5.496], [8.542, 5.692, 15.222], [8.666, 0.412, 7.606], [8.507, 2.048, 11.448], [1.766, 6.825, 7.742], [0.888, 10.262, 9.269], [6.324, 6.992, 7.681], [8.131, 4.585, 9.997], [2.868, 2.615, 11.856], [6.371, 1.542, 8.476], [6.106, 6.777, 6.076], [8.894, 8.409, 12.129], [8.414, 3.063, 7.754], [5.112, 5.533, 5.673], [0.586, 9.831, 12.623], [1.471, 6.856, 6.133], [6.466, 8.384, 10.04], [10.12, 9.756, 10.182], [4.819, 0.511, 5.332], [4.159, 3.503, 11.564], [8.879, 8.308, 7.013], [7.435, 3.199, 11.928], [3.632, 4.993, 7.719], [3.628, 3.132, 5.686], [3.971, 9.168, 11.974], [10.013, 2.742, 11.49], [9.7, 9.752, 11.781], [4.573, 7.664, 14.964], [1.202, 9.896, 6.079], [1.726, 8.403, 5.599], [7.172, 4.767, 11.276], [1.096, 9.805, 7.683], [4.09, 7.516, 8.762], [7.354, 10.024, 5.6], [1.9, 6.088, 16.731], [1.813, 3.313, 10.863], [0.509, 2.803, 10.128], [10.402, 6.494, 5.866], [4.077, 9.4, 21.911], [9.334, 9.395, 21.923], [5.224, 0.647, 22.345], [3.129, 9.421, 18.289], [4.674, 5.842, 16.743], [0.297, 2.395, 20.526], [7.009, 9.326, 16.68], [5.549, 5.899, 20.526], [5.22, 4.15, 22.34], [4.238, 7.657, 18.414], [4.073, 5.897, 21.91], [8.08, 2.395, 20.34], [3.598, 1.876, 14.944], [1.415, 0.647, 20.808], [9.459, 4.283, 18.329], [0.567, 7.851, 16.834], [7.077, 2.362, 16.7], [8.289, 5.95, 18.238], [0.3, 9.397, 20.528], [8.075, 5.899, 20.339], [1.678, 0.743, 18.703], [9.492, 7.585, 18.353], [1.724, 4.093, 18.558], [1.41, 7.646, 20.804], [5.641, 3.99, 16.848], [3.144, 2.274, 18.269], [6.908, 7.532, 18.565], [2.784, 0.652, 22.283], [0.449, 0.637, 16.973], [-0.023, 7.642, 22.338], [3.195, 5.894, 18.265], [5.219, 7.648, 22.341], [4.598, 2.175, 16.778], [1.198, 4.293, 15.032], [8.038, 0.648, 22.301], [5.539, 7.759, 16.842], [4.074, 2.397, 21.913], [4.298, 0.616, 18.601], [2.822, 5.894, 20.321], [1.786, 9.516, 16.854], [1.411, 4.145, 20.806], [2.828, 9.408, 20.323], [2.776, 10.293, 14.224], [5.555, 9.4, 20.531], [8.414, 2.485, 18.173], [7.272, 5.617, 16.333], [2.78, 4.148, 22.279], [9.332, 2.393, 21.922], [0.295, 5.894, 20.522], [9.776, 9.435, 16.723], [8.034, 7.648, 22.296], [6.665, 4.148, 20.822], [-0.024, 4.144, 22.34], [9.743, 6.043, 16.351], [2.827, 2.395, 20.322], [8.774, 0.626, 12.217], [2.78, 7.649, 22.273], [6.984, 0.6, 18.682], [8.378, 9.37, 18.187], [8.348, 7.03, 14.353], [9.329, 5.893, 21.922], [4.509, 9.488, 16.753], [8.034, 4.146, 22.296], [8.084, 9.405, 20.34], [5.814, 0.551, 17.037], [-0.019, 0.644, 22.343], [1.703, 7.688, 18.672], [6.669, 0.648, 20.825], [10.026, 2.518, 16.58], [5.554, 2.397, 20.532], [6.664, 7.648, 20.823], [4.229, 4.053, 18.355], [6.913, 4.203, 18.615], [9.442, 0.73, 18.382], [2.162, 1.973, 16.442], [8.86, 4.313, 14.516], [2.392, 2.634, 13.406], [4.483, 3.775, 14.998], [0.532, 4.355, 16.905], [10.468, 2.739, 14.102], [0.385, 0.529, 14.868], [3.25, 5.669, 14.665], [4.754, 9.28, 13.815]]}, "notes_on_the_results": {"known_limit": "Where our DFT code holds a lanthanide's 4f shell in the core, it uses pslibrary's PAW files with an added f projector. That projector was set by agreement with VASP, so a repeat in VASP isn't wholly independent. "}, "run_times": ["melt and quench of 2 cells with the learned potential PET-MAD, 64 runs (155 atoms): 2,363 to 4,359 s each on 4 vCPUs (AMD EPYC, Intel Xeon).", "r²SCAN relaxation in our DFT code, 127 runs (155 atoms): 109 to 729 s each on 16 vCPUs (AMD EPYC, Intel Xeon).", "HSE06 single point in our DFT code, 4 runs (155 atoms): 402 to 594 s each on 16 vCPUs (AMD EPYC)."]}